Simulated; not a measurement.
{"formula": "Cu3Zn(P2O7)2", "space_group": "P2_1/c", "property": "band gap and magnetic moments under pressure", "method": {"name": "r²SCAN, from cells of slightly less and more volume with the shape and atoms relaxed, at 0 K", "program": "dft", "known_error": "In our tests of r²SCAN on nine mostly stiff crystals without moments, the gap's dE/d ln V was on average 1.0 eV from the measured one and its dE/dP 7 meV per GPa, though a soft crystal's error per GPa can be many times that, and those tests say nothing of a magnet's slopes."}, "notes": ["The remaining notes are on the crystal's structure and ground state.", "r²SCAN can choose the wrong magnetic order, or give one to a crystal that really has none."], "caution": "The crystal's structure or ground state is in some doubt; see the notes after the results.", "values": {"gap_slope_with_pressure_meV_per_GPa": -33.9, "gap_slope_with_log_volume_eV": 1.62, "least_direct_gap_slope_with_log_volume_eV": 1.67, "log_moment_slope_with_log_volume": -0.03, "hydrostatic_bulk_modulus_GPa": 47.7}, "structure": {"cell": {"a": 7.083, "b": 7.808, "c": 9.255, "beta": 107.1}, "sites": [["Cu", "2a", 0, 0, 0], ["Cu", "4e", 0.1724, 0.1339, 0.5035], ["Zn", "2b", 0.5, 0, 0], ["P", "4e", 0.1157, 0.7147, 0.8016], ["P", "4e", 0.4276, 0.0395, 0.3007], ["O", "4e", 0.0088, 0.5955, 0.8786], ["O", "4e", 0.0259, 0.7108, 0.6275], ["O", "4e", 0.1494, 0.6088, 0.374], ["O", "4e", 0.3335, 0.6408, 0.8272], ["O", "4e", 0.3455, 0.1795, 0.3789], ["O", "4e", 0.3541, 0.5126, 0.1453], ["O", "4e", 0.357, 0.0713, 0.1276]], "relaxed_in": "r²SCAN", "starting_structure": "a calculated one from the Materials Project"}, "ground_state": {"method": "r²SCAN", "program": "dft", "energy_above_hull_meV_per_atom": 52, "band_gap_eV": 1.2, "magnetic_order": "antiferromagnetic"}, "notes_on_the_results": {"notes": ["With 2% less and more volume (steps of 0.02 in ln V), and the shape and atoms relaxed, in the same magnetic order, the pressure changes by +1.04 and −0.87 GPa, which is a bulk modulus of 47.7 GPa. Each 1% of volume changes a by 0.22%, b by 0.68% and c by 0.05%, and the angles too.", "The r²SCAN gap changes by −33 meV when squeezed and by +31 meV when stretched, so dE/d ln V is 1.62 eV and dE/dP is −33.9 meV per GPa.", "The least direct gap changes by −34 meV when squeezed and by +33 meV when stretched, so its dE/d ln V is 1.67 eV and its dE/dP is −35.0 meV per GPa.", "The integral of the spin density's size, which is 0.14 μB per atom, changes by +0.05% when squeezed and by −0.07% when stretched, so d ln m/d ln V is −0.03.", "The remaining notes are on the crystal's structure and ground state.", "Without a U, the gap in r²SCAN of a compound with moments on an open d shell can be several times too narrow."]}, "run_times": {"this_property": ["r²SCAN relaxation in a fixed cell, 7 runs (88 atoms, 48 k-points, spin-polarised): from 78 s (4 steps) to 5.1 min (7 steps) on 16 vCPUs, summing to 16 min.", "r²SCAN single point with band energies, 3 runs (88 atoms, 48 k-points, bands at 23 k-points, spin-polarised): 53 to 66 s each on 16 vCPUs (AMD EPYC), summing to 3.1 min.", "Together these used 5.1 vCPU-hours."]}}